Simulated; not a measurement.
{"formula": "Ti3MnGa2C2", "space_group": "P3m1", "property": "magnetic ground state among collinear orders", "method": {"name": "r²SCAN", "program": "dft", "known_error": "On metals of V to Ni other than oxides and halides in our tests, it told rightly whether a magnet has a net moment or is an antiferromagnet in 82 of 96, made strong magnets' net moments 14% too large on average, and gave moments to 13 of 22 that have no magnetic order. Its competing phases and elements may have used any of our builds. Put on one zero, their energies agreed within 0.13 meV per atom in nine of ten, but about one magnetic run in fifty ended in another state."}, "notes": ["The moments are spins alone, and a site's is that within a sphere whose radius is about 0.4 of its atom's shortest bond.", "A label such as Ga1 counts that element's sites, in the structure's order.", "Plain r²SCAN's moments in the antiferromagnetic metals that we tested were about right where the measured ones are large, but 1 to 2 μB too high where those are about 2 μB or less. Plain r²SCAN also gives moments, small or large, to many metals that have no magnetic order."], "caution": "Some of these results are doubtful; see the notes after them.", "values": {"magnetic_order": "antiferromagnetic", "kind_of_order_is_decided_in_this_method": false, "net_moment_μB_per_formula_unit": 0.0, "site_moments_μB": {"Mn": [2.36, -2.36], "Ga1": [0.04, -0.04], "C2": [0.14, -0.14]}, "list_of_orders": [{"order": "the ground state's order (spins opposed in none of the Mn–Mn pairs at 3.04 Å, none at 5.26 Å and all at 13.04 Å)", "energy_meV_per_magnetic_atom": -1.7}, {"order": "spins opposed in none of the Mn–Mn pairs at 3.04 Å, none at 5.26 Å and half at 13.04 Å", "energy_meV_per_magnetic_atom": -0.9}, {"order": "parallel spins", "energy_meV_per_magnetic_atom": 0}, {"order": "spins opposed in 1/3 of the Mn–Mn pairs at 3.04 Å, 2/3 at 5.26 Å and none at 13.04 Å", "energy_meV_per_magnetic_atom": 68}]}, "structure": {"cell": {"a": 3.037, "c": 13.037}, "sites": [["Ti", "1a", 0, 0, 0], ["Ti", "1a", 0, 0, 0.3346], ["Ti", "1b", "1/3", "2/3", 0.5114], ["Mn", "1b", "1/3", "2/3", 0.8352], ["Ga", "1a", 0, 0, 0.6781], ["Ga", "1b", "1/3", "2/3", 0.1668], ["C", "1c", "2/3", "1/3", 0.4229], ["C", "1c", "2/3", "1/3", 0.9091]], "relaxed_in": "r²SCAN", "starting_structure": "a calculated one from the Open Quantum Materials Database"}, "ground_state": {"method": "r²SCAN", "program": "dft", "energy_above_hull_meV_per_atom": 101}, "notes_on_the_results": {"notes": ["By their coarse meshes of k-points, the list's energies can be several meV off.", "The magnetic order is undecided, since the lowest states are too close to rank with confidence. One of them has a net moment of 2.3 μB per formula unit, and the values are for another. Spins are parallel out to 12.15 Å, and opposed in all of the Mn–Mn pairs at 13.04 Å and in none at 13.24 Å. The spins form alternating (001) layers, 13.0 Å apart.", "This is the lowest state found from 11 collinear starts. The list's distances and energies, per Mn, are from rougher runs with fewer k-points, on the structure relaxed from parallel spins. With the full k-points, and relaxed only where that promised a gain, this state lies 2.3 meV per Mn below parallel spins. Relaxing this order promised next to no gain, so its structure is the one to which the parallel start relaxed. The list leaves out further states, from +89 up."]}}